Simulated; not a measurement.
{"formula": "InGa3Sb4", "space_group": "P-43m", "property": "core-level shift in X-ray photoemission", "of": {"line": "Sb 3d", "reference": "antimony, in space group 166"}, "method": {"name": "r²SCAN without spin–orbit coupling, with a core electron taken out of one atom in a supercell of 32 atoms, and the valence electrons relaxed (ΔSCF). Our own script subtracts the reference crystal's result", "program": "VASP 6.6.1, with our DFT code and pydefect 0.10.1 for a charged supercell's images", "known_error": "In our tests on 31 lines of mostly covalent crystals with a gap and no oxygen or halogen, it missed the measured shifts by 0.3 eV on average, usually too high, and by about 0.9 in diamond, AlN and ZnS, while in ionic oxides most shifts were about 1 eV too high."}, "notes": ["The hole leaves the supercell charged. The screening part includes a correction of +0.13 eV for its periodic images, with the electrons' permittivity of 16.4 that our DFT code gives in r²SCAN.", "Counted from the valence band's top, as the known error's measurements of such crystals are too, a shift tells as much of that top as of the atom's charge. Counted from the Fermi level, as most spectra are, the line would lie higher by up to that top's real distance from the conduction band. The top is r²SCAN's, whose error differs between kinds of state, so a small shift between two crystals with unlike tops may be the functional's.", "If the valence band's top is mainly of the p states of Sb, spin–orbit coupling would raise it, and the shift with it, by tenths of an eV.", "A positive shift is a higher binding energy than the reference's. The initial-state part is from the level's depth in the ground state, and the screening part is positive where the hole is screened less well than in the reference. Satellites, vibrations and surfaces are left out.", "The level's depth is from the crystal's own cell, and the screening part from two runs of the supercell with the same settings, with the hole and without. There the hole's atom is a species of its own, and the others may have softer PAW files.", "The reference was calculated at its measured structure.", "The remaining notes are on the crystal's structure and ground state.", "With spin–orbit coupling a gap in r²SCAN+rVV10 is usually too narrow, so it needn't be nearer the real one than the gap without."], "caution": "The crystal's structure or ground state is in some doubt; see the notes after the results.", "structure": {"cell": {"a": 6.211}, "sites": [["In", "1a", 0, 0, 0], ["Ga", "3c", 0, 0.5, 0.5], ["Sb", "4e", 0.2583, 0.2583, 0.2583]], "relaxed_in": "r²SCAN+rVV10", "starting_structure": "an ordered model of a disordered alloy, made by putting other elements into a structure from the Materials Project or the Crystallography Open Database and relaxing it with the learned potential PET-OMat"}, "values": {"binding_energy_from_the_valence_band_top_eV": 527.71, "binding_energy_shift_eV": -0.49, "initial_state_part_eV": -0.82, "screening_part_eV": 0.33, "counted_from": "the valence band's top", "reference_counted_from": "the Fermi level"}, "ground_state": {"method": "r²SCAN+rVV10", "program": "our DFT code", "energy_above_hull_meV_per_atom": 14, "magnetic_order": "none"}, "notes_on_the_results": {"notes": ["The remaining notes are on the crystal's structure and ground state.", "In r²SCAN+rVV10, a gap as narrow as this crystal's is often half the real one, or less."]}, "run_times": {"this_property": ["Our DFT code, r²SCAN DFPT permittivity and Born charges with their ground state (8 atoms, 128 k-points, 686-point k-mesh for the density and further k-points of its own for the field's response): 41 s on 16 vCPUs (AMD EPYC).", "pydefect, image-charge correction: 2 s on 4 vCPUs (Intel Xeon).", "Its runs, timed or not, include those on its reference."]}}